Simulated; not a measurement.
{"formula": "SrCo6Ga12", "space_group": "R-3m", "property": "electric field gradients and quadrupole couplings", "method": {"name": "r²SCAN", "program": "dft", "known_error": "In our tests on 74 crystals, none a known magnet or with a U, 83 quadrupole couplings lay typically 10% from the measured ones, but small ones can be far off, and in four salts with nearly degenerate d orbitals Fe's Mössbauer splittings were mostly 1.6 to 3 times too large."}, "notes": ["The gradients are for atoms at rest. Vzz is the tensor's principal value of largest size. A coupling is the size of eQVzz/h, for the isotope's tabulated quadrupole moment Q (Stone, IAEA, INDC(NDS)-0833, 2021). A site's number counts its element's sites in the structure's order.", "The gradients are those of the magnetic state, whose order, uneven filling of the orbitals or slight distortion can give a site a gradient or an asymmetry that the structure's symmetry forbids. Where it makes a site's atoms differ, the largest is given. An NQR line leaves out the hyperfine field of that order, which would split it.", "The remaining notes are on the crystal's structure and ground state.", "r²SCAN puts the magnetic metals Cr, Fe and Co too low in energy beside many of their compounds, so one that has been made can seem unstable, most of all where that element is among its competing phases."], "caution": "Some of these results are doubtful; see the notes after them.", "values": {"sites": {"Sr": {"Vzz_1e21_V_per_m2": 0.54, "asymmetry": 0.0, "isotope": "87Sr", "quadrupole_coupling_size_MHz": 3.98, "highest_NQR_line_MHz": 0.663}, "Co": {"Vzz_1e21_V_per_m2": 0.93, "asymmetry": 0.71, "isotope": "59Co", "quadrupole_coupling_size_MHz": 9.48, "highest_NQR_line_MHz": 1.92}, "Ga1": {"Vzz_1e21_V_per_m2": 5.06, "asymmetry": 0.27, "Vzz_axis": "at right angles to c", "isotope": "69Ga", "quadrupole_coupling_size_MHz": 20.9, "highest_NQR_line_MHz": 10.6}, "Ga2": {"Vzz_1e21_V_per_m2": 8.38, "asymmetry": 0.81, "Vzz_axis": "at 74° to its shortest bond (to Co)", "isotope": "69Ga", "quadrupole_coupling_size_MHz": 34.7, "highest_NQR_line_MHz": 19.1}}}, "structure": {"cell": {"a": 10.911, "c": 8.415}, "sites": [["Sr", "3a", 0, 0, 0], ["Co", "18h", 0.1389, 0.8611, 0.5902], ["Ga", "18g", 0.3818, 0, 0.5], ["Ga", "18h", 0.0905, 0.9095, 0.3303]], "relaxed_in": "r²SCAN", "starting_structure": "a calculated one from the Alexandria database"}, "ground_state": {"method": "r²SCAN", "program": "dft", "energy_above_hull_meV_per_atom": 103, "magnetic_order": "antiferromagnetic"}, "notes_on_the_results": {"notes": ["By Löwdin's projections, Ga1's p orbital along the axis of Vzz holds 0.70 electrons, and the two across it 0.77 each on average; Ga2's p orbital along the axis of Vzz holds 0.61 electrons, and the two across it 0.76 each on average. These counts move charge from anions to cations, so they compare only between sites with like neighbours, and to about 0.03 electron. In our tests an imbalance of under 0.2 electron followed the gradient poorly.", "At Sr and Co, a coarser mesh of k-points may change the gradient by up to a quarter, or by 0.04 × 10²¹ V/m² where it is small.", "Where the asymmetry is near 1, Vzz's sign and axis say little.", "The remaining notes are on the crystal's structure and ground state.", "DFT often gives a metal weak moments that the real one lacks, so this one's may not be real."]}, "run_times": {"this_property": ["r²SCAN single point with electric field gradients, 2 runs (38 atoms, spin-polarised): 75 s (108 k-points) and 2.4 min (175 k-points) on 16 vCPUs (Intel Xeon).", "r²SCAN single point (38 atoms, 175 k-points, spin-polarised): 2.6 min on 16 vCPUs (Intel Xeon).", "Together these used 1.7 vCPU-hours."]}}